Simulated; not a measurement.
{"formula": "NH4La(C2O4)2", "space_group": "P2_1/c", "property": "spin–orbit splittings at the band edges", "method": {"name": "r²SCAN with spin–orbit coupling", "program": "dft", "known_error": "In our tests on 11 semiconductors with no atom heavier than tellurium, r²SCAN's split-off energies were typically 5% under the measured ones (in Carrier and Wei, arXiv:cond-mat/0403409), while its gaps are usually too narrow, and its spin splittings have had only one test against measurement (Sakano et al., arXiv:1205.3005)."}, "notes": ["The bands, and so the gap, were made self-consistent with spin–orbit coupling, with no atom moved.", "The crystal has an inversion, which with time reversal keeps every level twofold, so no band's spins are split.", "Coordinates of k are in the reciprocal axes of the conventional cell.", "The remaining notes are on the crystal's structure and ground state.", "The gap in r²SCAN+rVV10 is typically 20 to 30% too narrow, by our tests."], "structure": {"cell": {"a": 5.452, "b": 15.59, "c": 8.844, "beta": 89.61}, "sites": [["N", "4e", 0.0867, 0.1311, 0.318], ["H", "4e", 0.0202, 0.6343, 0.2772], ["H", "4e", 0.0165, 0.6059, 0.0938], ["H", "4e", 0.1446, 0.1919, 0.3475], ["H", "4e", 0.2372, 0.0933, 0.2991], ["La", "4e", 0.4265, 0.5988, 0.6866], ["C", "4e", 0.0943, 0.0297, 0.9623], ["C", "4e", 0.3302, 0.7254, 0.3863], ["C", "4e", 0.4005, 0.5279, 0.0394], ["C", "4e", 0.4323, 0.2374, 0.5435], ["O", "4e", 0.042, 0.0648, 0.8399], ["O", "4e", 0.2383, 0.7342, 0.7785], ["O", "4e", 0.2463, 0.6573, 0.4427], ["O", "4e", 0.241, 0.561, 0.9563], ["O", "4e", 0.2954, 0.0379, 0.0307], ["O", "4e", 0.3445, 0.2238, 0.9317], ["O", "4e", 0.3465, 0.1706, 0.6022], ["O", "4e", 0.4169, 0.5357, 0.1806]], "relaxed_in": "r²SCAN+rVV10", "starting_structure": "a calculated one from the Materials Project"}, "values": {"r²SCAN_gap_without_the_coupling_eV": 3.57, "r²SCAN_gap_with_the_coupling_eV": 3.57, "valence_top_at": "near k = (0.42, 0, 0.08)", "conduction_bottom_at": "zone-boundary point k = (0.5, 0.5, 0.5)", "valence_spin_splitting_meV": 0, "valence_spin_splitting_coefficient_α_eV_Å": 0, "conduction_spin_splitting_meV": 0, "conduction_spin_splitting_coefficient_α_eV_Å": 0}, "ground_state": {"method": "r²SCAN+rVV10", "program": "dft", "energy_above_hull_meV_per_atom": 50, "magnetic_order": "none"}, "notes_on_the_results": {"notes": ["Without the coupling, neither edge is a threefold level that lies clear of the other bands, so no split-off energy is given."]}, "run_times": {"this_property": ["r²SCAN single point, 2 runs (72 atoms): 9 s (12 k-points) and 21 s (56 k-points) on 16 vCPUs (AMD EPYC).", "r²SCAN single point with band energies, 2 runs (72 atoms, 12 k-points): 17 s (bands at 26 k-points) and 35 s (bands at 47 k-points) on 16 vCPUs (AMD EPYC).", "r²SCAN+SOC single point with band energies (72 atoms, 12 k-points, with a search for the band edges over many further k-points): 56 s on 16 vCPUs (AMD EPYC).", "Together these used 37 vCPU-minutes."]}}